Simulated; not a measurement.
{"formula": "Zr3TiO8", "space_group": "I-42m", "property": "point defect", "of": {"defect": "O vacancy", "site": ["O", "8i", 0.2073, 0.2073, 0.1572]}, "method": {"name": "HSE06 supercell at one k-point, with the atoms held where r²SCAN left them after a search in PBEsol, and corrected for its size", "program": "VASP 6.6.1, with our DFT code for the band gap and the permittivities, and pydefect 0.10.1 for the correction", "known_error": "Seven anion vacancies' levels were 0.5 eV from measured ones on average."}, "notes": ["In such a compound of Ti, HSE06's gap may be too wide as well as too narrow, and the levels' depths err with it.", "The remaining notes are on the crystal's structure and ground state.", "In a wide-gap oxide of Ti, V, Nb, Ta, Mo or W, the gap in r²SCAN is typically 0 to 15% below the measured edge of absorption, by our tests."], "caution": "Some of these results are doubtful; see the notes after them.", "values": {"host_band_gap_eV": 5.13, "stable_charges": [2, 0], "further_charges_may_be_stable": true, "transition_levels": [{"charges": "+2/0", "above_valence_band_eV": 4.12, "below_conduction_band_eV": 1.01}]}, "structure": {"cell": {"a": 5.041, "c": 10.462}, "sites": [["Zr", "2a", 0, 0, 0], ["Zr", "4d", 0, 0.5, 0.25], ["Ti", "2b", 0, 0, 0.5], ["O", "8i", 0.2073, 0.2073, 0.1572], ["O", "8i", 0.2222, 0.2222, 0.4085]], "relaxed_in": "r²SCAN", "starting_structure": "a calculated one from the Materials Project"}, "ground_state": {"method": "r²SCAN", "program": "our DFT code", "energy_above_hull_meV_per_atom": 22, "magnetic_order": "none"}, "notes_on_the_results": {"notes": ["Charges from +2 to 0 were calculated, in a supercell of 60 atoms whose images lie 9.5 Å apart. There, at one mean-value k-point, away from Γ, VASP relaxed seven defect structures with PBEsol, and then, with r²SCAN, the best at each charge that the defect held. A relaxation stops, often at its first step in the second functional, once it is predicted to gain under 4 meV more in the first or 8 meV in the second, and that gain is counted. One that runs out of steps may have up to 50 meV left. The size correction (after Kumagai and Oba) uses a static permittivity of 18 to 49 by axis. Of two sites it is on the one that is lowest at a charge of +2, by 0.15 eV in PBEsol. Its other charges were started only there, and on another site its levels may differ.", "VASP then ran HSE06 on three of the defect's structures and on the perfect cell, with the atoms held. Those are the states that were stable in r²SCAN or might become so, and the hybrid hasn't tested any other charge. The valence-band top is the perfect cell's highest level, moved by r²SCAN's step from its k-point to the true top, and the gap of 5.1 eV is HSE06's by our DFT code.", "As the Fermi level rises through the gap, the defect's charge goes from +2 to 0. (+2/0) lies 4.12 eV above the valence-band top and 1.01 eV below the conduction-band bottom. It takes more than one electron at once, but there the charge +1 lies 0.04 eV higher, so near that a negative U isn't shown. No negative state was found to be stable in the gap.", "Counting from the valence-band top, the study from r²SCAN's energies, in the same gap, has (+2/0) at 4.04 eV.", "At a charge of +2, its 3 nearest Zr (at first 2.05 to 2.21 Å away) move about 0.2 Å outwards. At a charge of 0, its 3 nearest Zr (at first 2.05 to 2.21 Å away) move about 0.05 Å inwards.", "No run was made at a negative charge, since the search stops where PBEsol shows no level of the defect's own for more electrons, so such a state isn't ruled out."]}, "run_times": {"this_property": ["Our DFT code, r²SCAN single point (12 atoms, 75 k-points): 4 s on 4 vCPUs (AMD EPYC 9R45).", "Our DFT code, HSE06 single point with band energies (12 atoms, 75 k-points, bands at 6 k-points): 58 s on 16 vCPUs (AMD EPYC).", "Our DFT code, r²SCAN single point with band energies (12 atoms, 147 k-points, bands at 4 k-points): 7 s on 4 vCPUs (AMD EPYC).", "Our DFT code, r²SCAN DFPT Γ-point phonons, permittivity and Born charges with their ground state (12 atoms, 75 k-points, further k-points of its own for the field's response): 16 s on 16 vCPUs (Intel Xeon).", "pydefect, finite-size charge corrections, 9 runs: 2 to 3 s each on 4 vCPUs (AMD EPYC), summing to 22 s.", "Its runs, timed or not, include those on the perfect crystal, and the semilocal search for the defect's structures."]}}